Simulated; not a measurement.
{"formula": "ScSbO3", "space_group": "R3m", "property": "band gap under pressure", "method": {"name": "r²SCAN, from cells of slightly less and more volume with the shape and atoms relaxed, at 0 K", "program": "dft", "known_error": "In our tests of r²SCAN on nine mostly stiff crystals without moments, the gap's dE/d ln V was on average 1.0 eV from the measured one and its dE/dP 7 meV per GPa, though a soft crystal's error per GPa can be many times that."}, "notes": ["The slopes leave out spin–orbit coupling, which can change them.", "The remaining notes are on the crystal's structure and ground state.", "The gap in r²SCAN is typically 20 to 30% too narrow, by our tests."], "structure": {"cell": {"a": 5.857, "c": 7.466}, "sites": [["Sc", "3a", 0, 0, 0], ["Sb", "3a", 0, 0, 0.3939], ["O", "9b", 0.182, 0.818, 0.8879]], "relaxed_in": "r²SCAN", "starting_structure": "a calculated one from the Alexandria database"}, "values": {"gap_slope_with_pressure_meV_per_GPa": -19.1, "gap_slope_with_log_volume_eV": 1.56, "least_direct_gap_slope_with_log_volume_eV": 1.92, "hydrostatic_bulk_modulus_GPa": 81.7}, "ground_state": {"method": "r²SCAN", "program": "dft", "energy_above_hull_meV_per_atom": 67, "band_gap_eV": 3.93, "band_gap_with_spin_orbit_eV": 3.91, "magnetic_order": "none"}, "notes_on_the_results": {"notes": ["With 2% less and more volume (steps of 0.02 in ln V), and the shape and atoms relaxed, the pressure changes by +1.70 and −1.57 GPa, which is a bulk modulus of 81.7 GPa. Each 1% of volume changes a by 0.19% and c by 0.61%.", "The r²SCAN gap changes by −33 meV when squeezed and by +30 meV when stretched, so dE/d ln V is 1.56 eV and dE/dP is −19.1 meV per GPa.", "The least direct gap changes by −40 meV when squeezed and by +36 meV when stretched, so its dE/d ln V is 1.92 eV and its dE/dP is −23.5 meV per GPa."]}, "run_times": {"this_property": ["r²SCAN relaxation in a fixed cell, 5 runs (5 atoms, 500 k-points): from 10 s (1 step) to 17 s (4 steps) on 4 vCPUs (Intel Xeon), summing to 74 s.", "r²SCAN single point with band energies, 3 runs (5 atoms, bands at 38 k-points): from 7 s (128 k-points) to 7 s (112 k-points) on 4 vCPUs (Intel Xeon), summing to 21 s.", "Together these used 6.3 vCPU-minutes."]}}